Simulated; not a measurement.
{"title": "HBr splitting its H–Br bond, from starts over Ti and O, on hydroxylated anatase TiO₂(001), with 4.7 terminal OH per nm²", "sort": "an etchant's dissociation", "process": "chemical etching, by neutral molecules or atoms in a vacuum, with no ions, light or solvent", "equation": "the surface + HBr(g) → Br (on 1 Ti) + H (on 1 O)", "notation": "A star marks an atom that is bound to the rest of the solid, a dot a dangling bond, and (g) one molecule or atom in the gas.", "surface": "hydroxylated anatase TiO₂(001), with 4.7 terminal OH per nm².", "molecules": ["HBr, hydrogen bromide"], "series": [{"series": "A molecule parts over two of the surface's atoms (the proton's relay: none; the surface: hydroxylated anatase TiO₂(001), with 4.7 terminal OH per nm²; the atoms to which its halves are drawn: Ti and O)", "what_changes": "the etchant", "here": "HBr"}, {"series": "A molecule parts over two of the surface's atoms (the etchant: HBr; the proton's relay: none; the atoms to which its halves are drawn: a cation and O)", "what_changes": "the surface and its site", "here": "hydroxylated anatase TiO₂(001), with 4.7 terminal OH per nm²; Ti and O"}], "method": {"slab": "The slab was cut from the bulk crystal, with 4 trilayers, of which the lowest 2 are held. Split water has opened every third row of its Ti–O–Ti bridges, at places that were sought with the learned potential PET-MAD and ranked in r²SCAN+rVV10. Its back has the same ending, which is held too. For this record DFT relaxed all but the 63 held atoms of the slab's 126 (Ti₃₆H₁₂O₇₈), in a periodic cell of 11.33 by 11.33 Å at 90° (1.28 nm²) that is 27.5 Å high.", "dft": "Plane-wave PAW DFT, with a cutoff of 540 eV (around which the plane waves fade out), a 2×2 mesh of k-points shifted from Γ by 0.5 and 0.5 of a step, Gaussian smearing of 0.01 eV and a dipole correction. Each gas is one molecule in a box, at the same cutoff. Structures were converged on r²SCAN+rVV10's own forces, to 0.03 eV/Å unless a doubt says otherwise, by our optimiser, in which a learned potential only chooses the next point. Each energy is then a single point with a search for lower electronic states, magnetic ones included. The values in HSE06-D3(BJ), rev-vdW-DF2, RPBE and ωB97M-V are such single points on r²SCAN+rVV10's structures, and not those methods' own minima or saddles. RPBE has no dispersion term, so can put a state that dispersion binds, as it does a large adsorbed molecule, far too high.", "search": "Paths were searched with the potential PET-MAD (PET-MAD-S 1.6, learned from r²SCAN without spin), with D3(BJ) added. From 3 choices of reacting atoms it relaxed 179 poses with the bonds half made, tried to climb from 27 of them to saddles, and drove the bonds from 16 other starts, and found 19 paths, repeats included. 7 of the lowest paths were then tried in DFT. The record gives one that runs downhill from the gas if there is one, and otherwise the lowest, preferring those without side reactions. Each saddle has a negative curvature in DFT, and was followed down on both sides. A lower path, or another reaction altogether, may exist. Any barrier between the gas and the path's start wasn't searched for in DFT. Beside those counts, a second search from 40 new starts, with another learned potential, offered DFT two further paths. DFT also relaxed an adsorbed form that an earlier search had met on this surface, for this step or another. That gave the adsorbed complex, in which the gas lies 5.4 Å from the nearest of the surface's reacting atoms.", "zero_point_terms": "They are harmonic, from the vibrations of 9 atoms at and around the reacting bonds, with all the others held.", "warnings": "The optimiser's points go through the program's interface for dynamics, which can warn of a trajectory's energy whenever the search jumps to an unrelated structure. A real change of electronic state at a given structure shows against its single point, and is then listed as a doubt."}, "known_errors": ["This sort of step hasn't been checked against measurements. Where 17 saddles from the same search were set against experiments, mostly for small molecules on silicon and metals, r²SCAN+rVV10's energy from the gas was off by 0.38 eV on average (70% of their mean size), and too low in 16.", "In a random 44 steps with a whole barrier, a harder search from another seed moved that by a mean 0.04 eV (3%), and lowered no highest saddle by over 0.05 eV, but in two it found only a barrier 0.3 or 0.5 eV (5 or 48%) higher. Of eight with a partial or stray path, it lowered one by 1.05 eV (75% of those barriers' mean). Of 11 with no barrier, it gave a saddle in one. ", "Energies are electronic ones, extrapolated to no smearing, with no zero-point, thermal or entropy terms and no spin–orbit coupling. They hold for this slab and coverage, and the slab's size wasn't varied for this case."], "doubts": ["Some of these results are doubtful; see the notes after them."], "reacting_bonds": {"mechanism_searched": "The molecule's Br is drawn towards Ti, but may end elsewhere. Its H is drawn towards O, but may end elsewhere.", "site_and_mechanism": "over two bonded atoms", "bonds_to_break": ["Br127–H128"], "pairs_that_the_search_drew_together": ["Ti100–Br127", "O113–H128"]}, "outcome": "One saddle was found on the path.", "values": [{"quantity": "barrier", "definition": "The energy of the saddle less that of the adsorbed complex. The path itself starts 0.15 eV above the latter, and no barrier between those two was calculated.", "eV": {"r²SCAN+rVV10": 0.3, "HSE06-D3(BJ)": 0.31, "rev-vdW-DF2": 0.36, "RPBE": 0.5, "ωB97M-V": 0.37}, "agreement": "The slab's 4 methods with dispersion span 0.07 eV, or 23% of r²SCAN+rVV10's value.", "zero_point_term_to_add_eV": {"r²SCAN+rVV10": -0.06}}, {"quantity": "saddle's energy from the gas", "definition": "The energy of the saddle less that of the reactants apart. It's negative where the saddle lies below the gas's level.", "eV": {"r²SCAN+rVV10": -0.14, "HSE06-D3(BJ)": -0.17, "rev-vdW-DF2": -0.05, "RPBE": 0.39, "ωB97M-V": 0.04}, "agreement": "The slab's 4 methods with dispersion disagree on the sign, and span 0.21 eV, or 150% of r²SCAN+rVV10's value. RPBE, without dispersion, has the opposite sign to r²SCAN+rVV10.", "zero_point_term_to_add_eV": {"r²SCAN+rVV10": -0.02}}, {"quantity": "reverse barrier", "definition": "The energy of the saddle less that of the path's end.", "eV": {"r²SCAN+rVV10": 0.4, "HSE06-D3(BJ)": 0.42, "rev-vdW-DF2": 0.32, "RPBE": 0.21, "ωB97M-V": 0.54}, "agreement": "The slab's 4 methods with dispersion span 0.22 eV, or 55% of r²SCAN+rVV10's value.", "zero_point_term_to_add_eV": {"r²SCAN+rVV10": -0.14}}, {"quantity": "adsorption energy", "definition": "The energy of the adsorbed complex less that of the reactants apart. It's negative where the gas binds, before it reacts. Only places near the reacting sites were searched.", "eV": {"r²SCAN+rVV10": -0.44, "HSE06-D3(BJ)": -0.48, "rev-vdW-DF2": -0.41, "RPBE": -0.11, "ωB97M-V": -0.33}, "agreement": "The slab's 4 methods with dispersion agree on the sign, and span 0.15 eV, or 34% of r²SCAN+rVV10's value. RPBE, without dispersion, has the same sign as r²SCAN+rVV10.", "zero_point_term_to_add_eV": {"r²SCAN+rVV10": 0.04}}, {"quantity": "reaction energy", "definition": "The energy of the path's end less that of the reactants apart. It's negative where the step releases energy. The product is the minimum in which this path ends, and may not be the lowest.", "eV": {"r²SCAN+rVV10": -0.54, "HSE06-D3(BJ)": -0.59, "rev-vdW-DF2": -0.37, "RPBE": 0.18, "ωB97M-V": -0.49}, "agreement": "The slab's 4 methods with dispersion agree on the sign, and span 0.22 eV, or 41% of r²SCAN+rVV10's value. RPBE, without dispersion, has the opposite sign to r²SCAN+rVV10.", "zero_point_term_to_add_eV": {"r²SCAN+rVV10": 0.12}}, {"quantity": "reaction energy to the lowest product found", "definition": "The energy of the same bond's splitting, to the lowest product of a separate search over sites and conformers, which a learned potential proposed and DFT relaxed. No path to that product was calculated. This case's series take this value. Its route or site: over two bonded atoms. In it Ti103 is bonded to O97, O115, O93, O86, O110 and Br127; O110 is bonded to H128, Ti102 and Ti103; Br127 is bonded to Ti103; H128 is bonded to O110. The lowest product also has Ti107–O115 formed, which its energy includes. r²SCAN+rVV10 chose that product, and in RPBE the record's other one is lower.", "eV": {"r²SCAN+rVV10": -0.71, "HSE06-D3(BJ)": -0.63, "rev-vdW-DF2": -0.47, "RPBE": 0.24, "ωB97M-V": -0.64}, "agreement": "The slab's 4 methods with dispersion agree on the sign, and span 0.24 eV, or 34% of r²SCAN+rVV10's value. RPBE, without dispersion, has the opposite sign to r²SCAN+rVV10."}], "rate_constants": {"about": "log₁₀ of rates in s⁻¹ over one saddle at one site, by harmonic transition-state theory. Each takes its method's energies, and r²SCAN+rVV10's quantum vibrations of the atoms that the zero-point terms cover, with those under 50 cm⁻¹ raised to that. The spread is that of the methods with dispersion. It isn't the whole error, since tunnelling, other paths, anharmonic motion and the other atoms' entropy are left out. None is given where a barrier is too low for the theory, or from a molecule that the method binds by under 3kT. They haven't been checked against measurements, and aren't rates of growth or etching.", "tables": [{"of": "From the gas over the saddle. It's for a free site and an ideal gas at 1 Torr, and holds while adsorbed molecules mostly desorb again. None is given where they would mostly fill the site.", "rates": [{"celsius": 25, "log10_per_second": {"r²SCAN+rVV10": null, "HSE06-D3(BJ)": null, "rev-vdW-DF2": 3.8, "RPBE": -3.6, "ωB97M-V": 2.3}}, {"celsius": 250, "log10_per_second": {"r²SCAN+rVV10": 4.3, "HSE06-D3(BJ)": 4.6, "rev-vdW-DF2": 3.3, "RPBE": -0.9, "ωB97M-V": 2.5}, "spread_in_decades": 2.1}, {"celsius": 600, "log10_per_second": {"r²SCAN+rVV10": 3.8, "HSE06-D3(BJ)": 4.0, "rev-vdW-DF2": 3.3, "RPBE": 0.7, "ωB97M-V": 2.8}, "spread_in_decades": 1.2}]}, {"of": "From the adsorbed complex over the saddle. The molecule can desorb instead, so this doesn't rank gases by how readily they react.", "rates": [{"celsius": 25, "log10_per_second": {"r²SCAN+rVV10": 8.6, "HSE06-D3(BJ)": 8.5, "rev-vdW-DF2": 7.5, "RPBE": null, "ωB97M-V": 7.4}, "spread_in_decades": 1.2}, {"celsius": 250, "log10_per_second": {"r²SCAN+rVV10": 10.4, "HSE06-D3(BJ)": 10.4, "rev-vdW-DF2": 9.8, "RPBE": null, "ωB97M-V": 9.7}, "spread_in_decades": 0.7}, {"celsius": 600, "log10_per_second": {"r²SCAN+rVV10": 11.4, "HSE06-D3(BJ)": 11.4, "rev-vdW-DF2": 11.1, "RPBE": null, "ωB97M-V": 11.0}, "spread_in_decades": 0.4}]}, {"of": "Backwards from the path's end over the saddle.", "rates": [{"celsius": 25, "log10_per_second": {"r²SCAN+rVV10": 8.3, "HSE06-D3(BJ)": 7.9, "rev-vdW-DF2": 9.5, "RPBE": 11.4, "ωB97M-V": 5.9}, "spread_in_decades": 3.6}, {"celsius": 250, "log10_per_second": {"r²SCAN+rVV10": 10.2, "HSE06-D3(BJ)": 10.0, "rev-vdW-DF2": 10.9, "RPBE": 12.0, "ωB97M-V": 8.8}, "spread_in_decades": 2.1}, {"celsius": 600, "log10_per_second": {"r²SCAN+rVV10": 11.2, "HSE06-D3(BJ)": 11.1, "rev-vdW-DF2": 11.6, "RPBE": 12.3, "ωB97M-V": 10.4}, "spread_in_decades": 1.2}]}]}, "notes": ["In the potential, 1 of the 19 paths that were found reached the product with no saddle."], "states": {"about": "All of these are r²SCAN+rVV10's, unless a key names another method. An atom's number is its place in the cell, and a bonded neighbour is any atom within about 1.3 times the sum of the covalent radii, which at a saddle can be a mere contact. Energies count from the surface before the step, with any arriving gas far away. An imaginary wavenumber is from DFT's curvature along a direction that the optimiser's model gave, so its size is a lower limit. Stiff vibrations are the harmonic ones above 1300 cm⁻¹, of the atoms around the reacting bonds alone. A slab's gap and edges are those of the whole thin slab at its k-points, surface states and underside included, so they aren't the material's own. Those points omit Γ, so they can overstate even the slab's gap, and serve only to compare states. Where a molecule has no bound empty level, its LUMO is a state of its box. The dipole is the whole cell's, and is positive where its positive end is on top.", "in_order": [{"state": "the surface before the step", "is": "a minimum", "bonded_neighbours_Å": {"Ti100": "O113 1.80, O109 1.85, O83 1.91, O94 1.92, O91 1.92", "O113": "Ti100 1.80, Ti105 1.82"}, "bader_charges_e": {"Ti100": 2.32, "O113": -1.09}, "gap_eV": {"r²SCAN+rVV10": 3.1, "HSE06-D3(BJ)": 4.25}, "band_edges_from_the_vacuum_eV": {"r²SCAN+rVV10": {"highest_filled": -8.0, "lowest_empty": -4.9}, "HSE06-D3(BJ)": {"highest_filled": -8.79, "lowest_empty": -4.54}}, "dipole_e_Å": 0.01}, {"state": "the arriving gas", "is": "a molecule of HBr", "lengths_Å": {"Br127–H128": 1.42}, "stiff_vibrations_per_cm": [2637], "bonded_neighbours_Å": {"Br127": "H128 1.42", "H128": "Br127 1.42"}, "bader_charges_e": {"Br127": -0.13, "H128": 0.13}, "homo_lumo_gap_eV": {"r²SCAN+rVV10": 6.8, "HSE06-D3(BJ)": 7.31}}, {"state": "the adsorbed complex", "is": "a minimum off the path, the lowest that was found with the gas whole, which may lie at another site", "energy_eV": -0.44, "lengths_Å": {"Br127–H128": 1.48, "H128–O115": 1.65, "Br127–H122": 2.31}, "stiff_vibrations_per_cm": [1935], "bonded_neighbours_Å": {"O115": "H124 0.98, Ti103 1.90", "H122": "O119 0.98", "Br127": "H128 1.48", "H128": "Br127 1.48"}, "bader_charges_e": {"O115": -1.19, "H122": 0.61, "Br127": -0.31, "H128": 0.29, "sum over the atoms from the gas": -0.01}, "gap_eV": {"r²SCAN+rVV10": 2.61, "HSE06-D3(BJ)": 3.55}, "dipole_e_Å": -0.24}, {"state": "the path's start", "is": "a minimum", "energy_eV": -0.29, "lengths_Å": {"Br127–H128": 1.43, "Ti100–Br127": 3.79, "O113–H128": 2.04}}, {"state": "the saddle", "is": "a saddle", "energy_eV": -0.14, "lengths_Å": {"Br127–H128": 1.61, "Ti100–Br127": 3.18, "O113–H128": 1.29}, "imaginary_wavenumber_per_cm": 440, "bonded_neighbours_Å": {"Ti100": "O109 1.83, O113 1.89, O94 1.90, O83 1.91, O91 1.92", "O113": "Ti105 1.85, Ti100 1.89", "Br127": "H128 1.61", "H128": "Br127 1.61"}, "bader_charges_e": {"Ti100": 2.33, "O113": -1.15, "Br127": -0.49, "H128": 0.43, "sum over the atoms from the gas": -0.06}, "gap_eV": {"r²SCAN+rVV10": 2.02, "HSE06-D3(BJ)": 2.91}, "dipole_e_Å": -0.24}, {"state": "the path's end", "is": "a minimum", "energy_eV": -0.54, "lengths_Å": {"Br127–H128": 2.35, "Ti100–Br127": 2.54, "O113–H128": 0.97}, "stiff_vibrations_per_cm": [3581], "bonded_neighbours_Å": {"Ti100": "O109 1.82, O94 1.91, O91 1.92, O113 2.05, O83 2.06, Br127 2.54", "O113": "H128 0.97, Ti105 1.90, Ti100 2.05", "Br127": "Ti100 2.54", "H128": "O113 0.97"}, "bader_charges_e": {"Ti100": 2.31, "O113": -1.23, "Br127": -0.6, "H128": 0.63, "sum over the atoms from the gas": 0.03}, "gap_eV": {"r²SCAN+rVV10": 2.35, "HSE06-D3(BJ)": 3.24}, "dipole_e_Å": -0.1}]}, "structures": {"about": "Positions in Å of the reacting groups and the atoms that hold them, with the vacuum along +z. The minima and saddles are r²SCAN+rVV10's. The slab is periodic in its plane, so two bonded atoms may be printed a cell apart.", "the path's start": "O83 11.32 9.39 13.43; O91 9.43 9.40 14.98; O94 13.20 9.42 15.00; Ti100 11.31 9.41 15.34; Ti105 11.33 6.08 15.50; O109 11.28 11.10 16.07; O113 11.31 7.78 16.16; Br127 13.15 9.08 18.64; H128 12.39 8.17 17.84", "the saddle": "O83 11.33 9.40 13.46; O91 9.45 9.35 14.99; O94 13.20 9.38 15.00; Ti100 11.33 9.42 15.38; Ti105 11.32 5.99 15.48; O109 11.25 11.14 15.98; O113 11.29 7.71 16.18; Br127 12.54 9.14 18.30; H128 11.87 8.10 17.27", "the path's end": "O83 11.32 9.32 13.47; O91 9.47 9.31 15.02; O94 13.16 9.29 15.05; Ti100 11.31 9.44 15.53; Ti105 11.32 5.80 15.41; O109 11.32 11.25 15.53; O113 11.30 7.51 16.22; Br127 11.20 9.77 18.04; H128 11.14 7.59 17.18"}, "notes_on_the_results": {"doubts": ["The spacing of the opened rows is this cell's, and the slab leaves out the real clean face's reconstruction. One OH in six gives no hydrogen bond."]}, "run_times": ["search for the step's paths with the learned potential PET-MAD and D3(BJ) (128 atoms): 3,569 s on 16 vCPUs (AMD EPYC).", "starts for a second search with the learned potential PET-MAD and D3(BJ) (128 atoms): 561 s on 8 vCPUs (AMD EPYC).", "searches for saddles and their ends with a learned potential, and not DFT (128 atoms): 60 s on one shared H100.", "single points on a second search's paths with the learned potential PET-MAD and D3(BJ) (128 atoms): 309 s on 4 vCPUs (AMD EPYC).", "r²SCAN+rVV10 relaxation, with the learned potential PET-MAD choosing the steps, 10 runs (126 to 128 atoms): 83 to 795 s each on 16 vCPUs (AMD EPYC, AMD EPYC 9755, Intel Xeon, Intel Xeon 6975P-C).", "r²SCAN+rVV10 single point, with a search for lower electronic states, 13 runs (126 to 128 atoms): 222 to 509 s each on 16 vCPUs (AMD EPYC, AMD EPYC 9755, Intel Xeon, Intel Xeon 6975P-C).", "r²SCAN+rVV10 relaxation of a molecule in the DFT code, with the learned potential PET-MAD choosing the steps (2 atoms): 13 s on 8 vCPUs (AMD EPYC).", "r²SCAN+rVV10 single point of a molecule in the DFT code, with a search for lower electronic states (2 atoms): 16 s on 8 vCPUs (AMD EPYC).", "r²SCAN+rVV10 search for saddles and their ends in the DFT code, with the learned potential PET-MAD choosing the steps (128 atoms): 2,311 s on 16 vCPUs (AMD EPYC).", "search for the lowest product with the learned potential PET-MAD and D3(BJ) (128 atoms): 836 s on 16 vCPUs (AMD EPYC).", "rev-vdW-DF2 single point, with a search for lower electronic states, 2 runs (126 to 128 atoms): 192 to 214 s each on 16 vCPUs (AMD EPYC, Intel Xeon).", "RPBE single point, with a search for lower electronic states, 2 runs (126 to 128 atoms): 94 to 294 s each on 16 vCPUs (AMD EPYC, Intel Xeon).", "HSE06-D3(BJ) single point, with a search for lower electronic states (128 atoms): 1,377 s on 16 vCPUs (AMD EPYC).", "a run of the DFT code that needed more memory (128 atoms): 1,554 s on 16 vCPUs (Intel Xeon).", "ωB97M-V single point, with a search for lower electronic states (128 atoms): 2,671 s on 32 vCPUs (Intel Xeon).", "rev-vdW-DF2 single point of a molecule in the DFT code, with a search for lower electronic states (2 atoms): 11 s on 8 vCPUs (AMD EPYC).", "RPBE single point of a molecule in the DFT code, with a search for lower electronic states (2 atoms): 6 s on 8 vCPUs (AMD EPYC).", "HSE06-D3(BJ) single point of a molecule in the DFT code, with a search for lower electronic states (2 atoms): 13 s on 8 vCPUs (AMD EPYC).", "ωB97M-V single point of a molecule in the DFT code, with a search for lower electronic states (2 atoms): 33 s on 8 vCPUs (AMD EPYC).", "HSE06-D3(BJ) single point, with a search for lower electronic states (126 atoms): 29 s on one H200.", "ωB97M-V single point, with a search for lower electronic states (126 atoms): 81 s on one H200.", "rev-vdW-DF2 single points on 3 structures in the DFT code, with a search for lower electronic states (128 atoms): 854 s on 16 vCPUs (AMD EPYC 9755).", "RPBE single points on 3 structures in the DFT code, with a search for lower electronic states (128 atoms): 593 s on 16 vCPUs (AMD EPYC 9755).", "HSE06-D3(BJ) single points on 3 structures in the DFT code, with a search for lower electronic states (128 atoms): 102 s on one H100.", "ωB97M-V single points on 3 structures in the DFT code, with a search for lower electronic states (128 atoms): 267 s on one H100.", "r²SCAN+rVV10 force constants by finite differences in the DFT code, 4 runs (126 to 128 atoms): 931 to 3,197 s each on 16 vCPUs (AMD EPYC, Intel Xeon, Intel Xeon 6975P-C).", "r²SCAN+rVV10 force constants by finite differences in the DFT code (2 atoms): 20 s on 8 vCPUs (AMD EPYC)."]}